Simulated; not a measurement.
{"formula": "AgCuMgF6", "space_group": "P-31c", "property": "dielectric response", "method": {"name": "r²SCAN finite displacements for the vibrations and the Born charges, by forces and Berry phases, and HSE06 perturbation theory for the electronic permittivity, at 0 K, in its magnetic order", "program": "dft", "known_error": "In our tests of this method on magnetic insulators in which HSE06 gave a value, most of them with a U, the electronic permittivity was typically 5% from the measured one (12 crystals, whose mean errors reached 10%), and the static one typically 7% (15, many measured at room temperature, whose mean errors reached 21%)."}, "notes": ["Perturbation theory here doesn't take r²SCAN with spin, so the electronic permittivity is HSE06's, on the same structure.", "The indices and the reflectance, at normal incidence, hold well below the gap and above the vibrations, and the polarisability is by Clausius and Mossotti's relation. A single permittivity is a mean over directions, and the single index and the reflectance follow from the mean electronic permittivity. The principal indices are listed lowest first, and the birefringence is their spread.", "Tensors have x along a and y in the plane of a and b, and a Born tensor is that of the atom at its site's listed position, with a row for each direction of the field.", "The listed frequencies are harmonic, at Γ and transverse, with each degenerate set given once. Stability away from Γ wasn't calculated.", "The remaining notes are on the crystal's structure and ground state.", "r²SCAN can choose the wrong magnetic order, or give one to a crystal that really has none."], "caution": "Some of these results are doubtful; see the notes after them.", "values": {"static_permittivity": 10.7, "electronic_permittivity": 5.8, "ionic_permittivity": 4.86, "refractive_index": 2.41, "principal_refractive_indices": [2.33, 2.33, 2.56], "birefringence": 0.23, "reflectance_below_the_gap": 0.171, "electronic_polarisability_Å3_per_formula_unit": 16.8, "static_permittivity_tensor": [[10.5, 0, 0], [0, 10.5, 0], [0, 0, 11.1]], "electronic_permittivity_tensor": [[5.43, 0, 0], [0, 5.43, 0], [0, 0, 6.56]], "born_charges_e": [{"site": "Ag", "mean": 1.18, "tensor": [[1.34, -1.32, 0], [1.32, 1.34, 0], [0, 0, 0.88]]}, {"site": "Cu", "mean": 2.23, "tensor": [[2.6, 0, 0], [0, 2.6, 0], [0, 0, 1.5]]}, {"site": "Mg", "mean": 2.0, "tensor": [[2.61, 0, 0], [0, 2.61, 0], [0, 0, 0.79]]}, {"site": "F", "mean": -0.9, "tensor": [[-1.24, -0.45, -0.14], [-1.11, -0.95, -0.13], [-1.02, -0.4, -0.53]]}], "infrared_active_frequencies_cm-1": [92, 105, 120, 147, 191, 225, 226, 292, 318, 324, 389, 419, 455, 473], "permittivity_that_each_adds": [0.38, 0.95, 1.12, 0.07, 0.22, 0.05, 0.11, 0.2, 0.04, 0.04, 0.07, 1.38, 0.22, 0.01], "other_optical_frequencies_cm-1": [52, 89, 124, 151, 180, 213, 220, 224, 232, 269, 302, 310, 395, 403, 407, 413, 416, 419, 456, 473], "highest_polar_longitudinal_frequency_cm-1": 500}, "structure": {"cell": {"a": 5.161, "c": 9.899}, "sites": [["Ag", "2b", 0, 0, 0], ["Cu", "2c", "1/3", "2/3", 0.25], ["Mg", "2d", "2/3", "1/3", 0.25], ["F", "12i", 0.0098, 0.3678, 0.1436]], "relaxed_in": "r²SCAN", "starting_structure": "a calculated one from the Alexandria database"}, "ground_state": {"method": "r²SCAN", "program": "dft", "energy_above_hull_meV_per_atom": 26, "magnetic_order": "antiferromagnetic", "kind_of_order_is_decided_in_this_method": false}, "notes_on_the_results": {"notes": ["Those differ slightly, which adds to the error of any difference between the runs, and can by itself fail a check.", "Of the 4.86 that the ions add to the mean permittivity, 1.38 comes from the vibration at 419 cm⁻¹ (kinetic energy 48% F, 40% Mg and 12% Cu), 1.12 from that at 120 cm⁻¹ (59% Ag, 29% F and 10% Cu) and 0.95 from that at 105 cm⁻¹ (49% F and 43% Ag). The lowest vibration that adds 0.1 or more is at 92 cm⁻¹ (95% Ag), and adds 0.38. The polar vibrations' mean frequency, weighted by what each adds and taken over inverse squares, is 145 cm⁻¹.", "The lowest optical vibration's kinetic energy is 59% F, 30% Cu and 11% Mg, and the highest one's 69% F, 16% Mg and 14% Cu.", "Where the gap without exact exchange is narrow or closed, as it is here, HSE06's electronic permittivity can be far off.", "The structure's symmetry forbids piezoelectricity.", "For comparison, the crystal was relaxed again and calculated wholly in PBEsol, with a U of 7 eV on Cu. Its volume there is 0.6% smaller, and its space group is C2/c. Its gap on the k-mesh is then 0.55 eV. That gives a mean electronic permittivity of 4.14 and a static one of 7.48, with the lowest vibration at 68 cm⁻¹. That relaxation, and any run in PBEsol with phonons or Berry phases, count in this record's times, but not in its values.", "The remaining notes are on the crystal's structure and ground state.", "The magnetic order is undecided, since the lowest states are too close to rank with confidence.", "The gap depends on the order: in r²SCAN and on the same k-points, another state, with a net moment of 2.0 μB per formula unit, has a gap that is 0.14 eV narrower.", "Without a U, the gap in r²SCAN of a compound with moments on an open d shell can be several times too narrow."]}, "run_times": {"this_property": ["r²SCAN finite-difference Γ-point phonons with their ground state (18 atoms, 196 k-points, spin-polarised): 13 min on 16 vCPUs (Intel Xeon).", "r²SCAN single point with Berry-phase polarisation, 10 runs (18 atoms, 196 k-points, spin-polarised): 10 s to 2.3 min each on 16 vCPUs, summing to 12 min.", "HSE06 single point (18 atoms, 48 k-points, spin-polarised): 39 s on 16 vCPUs (AMD EPYC).", "HSE06 DFPT permittivity and Born charges with their ground state (18 atoms, 48 k-points, further k-points of its own for the field's response, spin-polarised): 16 min on 32 vCPUs (Intel Xeon).", "PBEsol+U single point (18 atoms, 48 k-points, spin-polarised): 30 s on 4 vCPUs (AMD EPYC).", "PBEsol+U search for the lowest filling of the orbitals, 3 runs (18 atoms, 12 k-points, spin-polarised, light settings): 16 s to 1.7 min each on 4 vCPUs (AMD EPYC), summing to 2.3 min.", "PBEsol+U single point, 9 runs (18 atoms, spin-polarised): from 17 s (24 k-points, light settings) to 49 s (48 k-points) on 4 vCPUs (AMD EPYC), summing to 4.8 min.", "PBEsol+U single point, 2 runs (18 atoms, spin-polarised): 35 s (180 k-points) and 44 s (192 k-points) on 16 vCPUs (AMD EPYC).", "PBEsol+U relaxation, 3 runs (18 atoms, spin-polarised): from 28 s (108 k-points, 2 steps) to 2.3 min (196 k-points, 13 steps) on 16 vCPUs (AMD EPYC), summing to 3.5 min.", "PBEsol+U single point with band energies, 3 runs (18 atoms, 180 k-points, spin-polarised): from 37 s (bands at 34 k-points) to 69 s (bands at 288 k-points) on 16 vCPUs (AMD EPYC), summing to 2.6 min.", "PBEsol+U DFPT Γ-point phonons, permittivity and Born charges with their ground state (18 atoms, 180 k-points, further k-points of its own for the field's response, spin-polarised): 8.8 min on 16 vCPUs (AMD EPYC).", "Together these used 20 vCPU-hours."]}}